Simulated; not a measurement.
{"formula": "Sr2BiInO6", "space_group": "P2_1/c", "property": "lattice thermal conductivity", "of": {"temperature_K": 300}, "method": {"name": "the phonons' Boltzmann equation with three-phonon, four-phonon and isotope scattering, and wave-like tunnelling between branches, on forces from r²SCAN", "program": "The DFT code, phono3py 4.13 and FourPhonon 1.3, with our own scripts for the force constants", "known_error": "In our test of r²SCAN near 300 K on 44 crystals that are bonded in three dimensions, it lay typically 13% above single crystals' measured values and 50% above polycrystals', and one in ten was off by a factor of 2."}, "notes": ["The crystal is taken as perfectly ordered, and any mixing of its elements on one kind of site, as in a solid solution, would usually lower the conductivity, and greatly if their masses differ widely.", "The conductivity is a mean over directions, for the perfect lattice as it is at 0 K, whether or not that survives to this temperature.", "The force constants were fitted to the forces in 70 randomly displaced supercells, with Born charges found by perturbation theory with r²SCAN.", "The strongest bonds set the cubic forces' share, which says little of a loosely held atom.", "The carriers' medians are weighted by the heat that each mode carries, and that of the free path needn't be the product of the other two. These medians follow whichever modes still carry the heat, so more scattering can raise them.", "Branches are counted from the lowest at each wavevector.", "The phonons' mesh has 315 wavevectors, and a listed mode's share of the heat is that of all its equivalent wavevectors together. The modes nearest Γ also stand for the longer waves that the mesh misses, so their shares, and those of the lowest frequencies, depend on the mesh.", "Tunnelling between branches is in the conductivity, and is left out of the shares of the heat and of the medians.", "Wavevectors q are in the reciprocal axes of the conventional cell.", "The vibrations are calculated without spin–orbit coupling, which can shift them with such heavy atoms.", "The remaining notes are on the crystal's structure and ground state.", "The gap of an oxide of Zn, Cd, In or tetravalent Sn in r²SCAN is often half the real one."], "caution": "The crystal's structure or ground state is in some doubt; see the notes after the results.", "values": {"conductivity_W_per_m_K": 3.5, "conductivity_by_axis_W_per_m_K": {"a": 3.4, "b": 3.3, "c": 3.6}, "principal_conductivities_W_per_m_K": [3.3, 3.4, 3.8], "isotopically_pure_conductivity_W_per_m_K": 3.5, "conductivity_in_100_nm_grains_W_per_m_K": 2.5, "conductivity_by_axis_within_one_100_nm_grain_W_per_m_K": {"a": 2.5, "b": 2.4, "c": 2.6}, "frequency_below_which_heat_is_carried_in_100_nm_grains_cm-1": {"50%": 64, "90%": 265}, "percent_of_heat_by_the_lowest_three_branches_in_100_nm_grains": 60, "lattice_thermal_diffusivity_mm2_per_s": 1.4, "isochoric_heat_capacity_MJ_per_m3_K": 2.44, "heat_carriers": {"median_free_path_nm": 30, "median_speed_km_per_s": 2.8, "median_lifetime_ps": 11, "percent_of_heat_capacity_that_carries_half_the_heat": 0.52}, "frequency_below_which_heat_is_carried_cm-1": {"50%": 58, "90%": 180}, "percent_of_heat_by_frequency_cm-1": {"0 to 50": 45, "50 to 100": 33, "100 to 150": 10, "150 to 200": 3, "200 to 250": 2, "250 to 300": 1, "300 to 350": 1, "350 to 400": 1, "over 400": 4}, "percent_of_heat_by_branch": {"1": 21, "2": 21, "3": 30, "4": 3, "5": 3, "6": 1, "7 to 60": 22}, "modes_that_carry_the_most_heat": [{"branch": 3, "at": "q = (1/9, 0, 0)", "equivalent_wavevectors": 2, "frequency_cm-1": 44, "speed_km_per_s": 5.5, "lifetime_ps": 29, "percent_of_heat": 4.7}, {"branch": 3, "at": "q = (0, 1/7, 1/5)", "equivalent_wavevectors": 4, "frequency_cm-1": 64, "speed_km_per_s": 5.3, "lifetime_ps": 16, "percent_of_heat": 4.4}, {"branch": 3, "at": "q = (1/9, 0, −1/5)", "equivalent_wavevectors": 2, "frequency_cm-1": 40, "speed_km_per_s": 5.3, "lifetime_ps": 25, "percent_of_heat": 3.6}, {"branch": 3, "at": "q = (0, 1/7, 0)", "equivalent_wavevectors": 2, "frequency_cm-1": 43, "speed_km_per_s": 5.1, "lifetime_ps": 21, "percent_of_heat": 3.5}, {"branch": 3, "at": "q = (0, 0, 1/5)", "equivalent_wavevectors": 2, "frequency_cm-1": 46, "speed_km_per_s": 5.5, "lifetime_ps": 19, "percent_of_heat": 3.1}, {"branch": 3, "at": "q = (1/9, 1/7, −1/5)", "equivalent_wavevectors": 4, "frequency_cm-1": 60, "speed_km_per_s": 5.2, "lifetime_ps": 12, "percent_of_heat": 3.0}, {"branch": 3, "at": "q = (1/9, 1/7, 0)", "equivalent_wavevectors": 4, "frequency_cm-1": 62, "speed_km_per_s": 5.1, "lifetime_ps": 11, "percent_of_heat": 2.8}, {"branch": 2, "at": "q = (0, 1/7, 0)", "equivalent_wavevectors": 2, "frequency_cm-1": 26, "speed_km_per_s": 3.2, "lifetime_ps": 32, "percent_of_heat": 2.1}], "heat_capacity_weighted_anharmonic_linewidth_percent_of_frequency": 3.3, "cubic_forces_at_classical_thermal_displacements_percent_of_harmonic": 17, "four_phonon_percent_of_heat_carrying_phonons_scattering": 10, "tunnelling_percent_of_conductivity": 13}, "structure": {"cell": {"a": 5.822, "b": 5.909, "c": 10.103, "beta": 125.15}, "sites": [["Sr", "4e", 0.2604, 0.0422, 0.7506], ["Bi", "2a", 0, 0, 0], ["In", "2d", 0.5, 0, 0.5], ["O", "4e", 0.1608, 0.0275, 0.2467], ["O", "4e", 0.249, 0.7119, 0.0464], ["O", "4e", 0.334, 0.2047, 0.0443]], "relaxed_in": "r²SCAN", "starting_structure": "a calculated one from the Alexandria database"}, "ground_state": {"method": "r²SCAN", "program": "dft", "energy_above_hull_meV_per_atom": 0, "magnetic_order": "none"}, "notes_on_the_results": {"notes": ["The direction of the lowest principal value lies along b.", "The conductivity would be 11% higher without four-phonon scattering, and unchanged in the relaxation-time approximation.", "Our own correction for the longest sound waves, which phono3py's mesh samples poorly, gives 16% of the conductivity.", "The grains' walls are taken to scatter every phonon. The conductivity in grains includes 0.45 W/(m K) of tunnelling, which was calculated again with the walls' scattering added to the modes' widths. The values by axis within one grain include tunnelling.", "Tunnelling isn't calculated again for the mean values without four-phonon scattering and with one isotope of each element, but is held at 0.45 W/(m K).", "By the fitted force constants, the lowest optical mode at Γ is 79 cm⁻¹, with 41% of its kinetic energy on Bi, 34% on Sr and 16% on O; and the lowest mode of the waves that double the cell, at q = (0, 0, 1/2), is 57 cm⁻¹, moving the atoms mostly along a, with 37% of its kinetic energy on Bi, 29% on Sr, 18% on In and 15% on O. A mode can be low because its atoms are heavy, so these shares needn't show which atom is held most loosely.", "A separate calculation of its harmonic spectrum, by frozen waves, found no imaginary mode at its own wavevectors.", "The remaining notes are on the crystal's structure and ground state.", "Learned potentials relaxed some other structures of this formula and put them higher, and DFT didn't calculate them, so one may still be lower."]}, "run_times": {"this_property": ["Drawing of randomly displaced supercells: 2 s on 4 vCPUs (AMD EPYC).", "r²SCAN single point, 74 runs: from 9 s (80 atoms, 4 k-points) to 48 s (100 atoms, 12 k-points) on 16 vCPUs (AMD EPYC), summing to 23 min.", "r²SCAN DFPT permittivity and Born charges with their ground state (20 atoms, 60 k-points, further k-points of its own for the field's response): 94 s on 16 vCPUs (AMD EPYC).", "phono3py and FourPhonon, phonon Boltzmann transport with three-phonon scattering and randomly sampled four-phonon processes, after a fit of force constants to given forces (20 atoms, 315 three-phonon q-points): 6.5 min on 16 vCPUs (AMD EPYC).", "Together these used 8.3 vCPU-hours."]}}